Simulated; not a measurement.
{"material": "amorphous Ge₃₂Se₄₄S₂₄", "nominal_atomic_percent": {"Ge": 32.0, "S": 24.0, "Se": 44.0}, "how_its_cells_were_made": "A learned potential (a NEP) cooled 6 melts of about 100 atoms (starting temperature 1200 K) at 0.7 K/ps, under 0.3 GPa, and another, PET-MAD, annealed them. VASP, in r²SCAN+rVV10 without spin, then relaxed each glass's atoms and volume at 0 K. The melts were cooled under a load, which was chosen to bring six trial glasses near their measured densities. So fast a quench leaves more disorder than a real glass has, and the composition may really crystallise or unmix.", "cells": 6, "density": {"method": "The volume that VASP's r²SCAN+rVV10 gave after the learned potential's quench.", "known_error": "It was about 4% under the measured density in 32 chalcogenide glasses and films.", "g_per_cm3": 3.69}, "thermal_conductivity": {"method": "Calculated by the harmonic theory of Allen and Feldman, in r²SCAN+rVV10 without spin, by our plane-wave PAW DFT code. That relaxed each cell's atoms again at its volume, to 0.003 eV/Å, and found its force constants by perturbation theory, at 300 eV and Γ. They were interpolated to 4×4×4 wavevectors, with the long-ranged forces of the Born charges. A mode's diffusivity sums its couplings to the others by the heat flux, and we gave that sum's delta function a Gaussian's standard deviation of 0.5 meV, which is four spacings of the lower half of the modes. The modes have Bose–Einstein statistics, and the structure is frozen at every temperature. Anharmonicity, the long free paths of sound waves, any electrons' heat and a film's interfaces are left out.", "known_error": "It usually reads low, and it failed its check on changes. For about 35 chalcogenide glasses and films at room temperature, it gave a median of about 0.75 of the measured value, and 0.6 to 1.15 for eight in ten. Most bulk selenides read about 0.7, as did Ge₂Sb₂Te₅, the best-measured film, while one laboratory's films and two Te-rich glasses mostly read high. It followed the changes among bulk Ge–Ga–Se glasses, but among like tellurides it did worse than assuming none. Other temperatures are unchecked, and many such glasses soften or crystallise below 600 K.", "numerical_tests": "In tests on about ten chalcogenide cells, another k-point moved the value at 300 K by up to 4%, and the recommended 500 eV by about 1% at most. Leaving out the Born charges' forces lowered it by 2 to 6%. VASP's force constants, with our own sum, gave 7% more in one cell. Twice the atoms moved GeSe₂'s by −1 ± 3%.", "at_300_k_w_per_m_k": 0.159, "its_standard_error_over_the_cells": 0.006, "by_cell_at_300_k_w_per_m_k": {"1": 0.15, "2": 0.156, "3": 0.153, "4": 0.177, "5": 0.14, "6": 0.177}, "thermal_diffusivity_at_300_k_mm2_per_s": 0.123, "by_temperature_w_per_m_k": {"100 K": 0.137, "150 K": 0.148, "200 K": 0.154, "250 K": 0.157, "300 K": 0.159, "400 K": 0.161, "500 K": 0.162, "600 K": 0.162}}, "minimum_thermal_conductivity": {"method": "Cahill and Pohl's formula, for comparison, with the speeds of sound from Voigt's averages of VASP's r²SCAN+rVV10 elastic constants. For those a learned potential proposed how the ions follow a strain.", "known_error": "It reads high. For about 35 chalcogenides, the value at 300 K was a median 1.3 times the measured one, and 1.1 to 2.1 for eight in ten. Such cells' Young's moduli average about 14% under the measured ones, so the speeds are probably a little low.", "longitudinal_and_transverse_speeds_km_per_s": [2.37, 1.31], "at_300_k_w_per_m_k": 0.29, "at_high_temperature_w_per_m_k": 0.29}, "thermodynamics": {"method": "Our harmonic sums over the same r²SCAN+rVV10 modes of our DFT code, at constant volume.", "known_error": "They weren't checked against measurements. They leave out anharmonicity, expansion, the glass transition and the configurational entropy.", "heat_capacity_j_per_g_k": {"100 K": 0.229, "150 K": 0.286, "200 K": 0.318, "250 K": 0.337, "300 K": 0.349, "400 K": 0.362, "500 K": 0.368, "600 K": 0.371}, "vibrational_entropy_at_300_k_j_per_k_and_mole_of_atoms": 36.2, "zero_point_energy_mev_per_atom": 33.9}, "vibrations": {"method": "Our sums over the same harmonic r²SCAN+rVV10 modes and Allen–Feldman diffusivities of our DFT code, with the cells pooled. A participation ratio is 1 where all atoms share a mode's energy equally.", "known_error": "They weren't checked against measurements. In four cells of various glasses, VASP's wavenumbers agreed within about 5 cm⁻¹ (root mean square). So small a cell describes the lowest band poorly, and overstates a localised mode's participation ratio.", "columns": ["per cent of the modes", "their mean diffusivity in mm²/s", "per cent of the conductivity at 300 K", "their mean participation ratio at Γ", "per cent of the infrared intensity at Γ, by the Born charges of every cell"], "by_wavenumber_per_cm": {"0 to 50": [12.2, 0.352, 37.7, 0.42, 0.3], "50 to 100": [21.9, 0.186, 35.7, 0.42, 2.0], "100 to 150": [15.6, 0.103, 13.8, 0.35, 4.0], "150 to 200": [8.0, 0.048, 3.2, 0.19, 4.3], "200 to 250": [9.8, 0.019, 1.5, 0.12, 14.6], "250 to 300": [12.3, 0.044, 4.2, 0.17, 23.4], "300 to 350": [8.2, 0.027, 1.6, 0.11, 20.8], "350 to 400": [7.8, 0.035, 1.9, 0.08, 23.0], "400 to 450": [4.2, 0.015, 0.4, 0.05, 7.7], "450 to 500": [0.1, 0.0, 0.0, 0.02, 0.0]}}, "dielectric_response": {"method": "Perturbation theory in r²SCAN+rVV10 by our DFT code, on one shifted k-point, with the ions' part from the harmonic modes at Γ. One soft mode can dominate that part in a cell, so these are medians over every cell.", "known_error": "These weren't checked against measurements, and defect levels in a quenched cell's gap can inflate them. In 99 chalcogenide cells the electronic constant was a median 6% above that of a method in VASP, and the static one 9%.", "electronic_dielectric_constant": 5.45, "static_dielectric_constant": 7.51, "mean_born_charges_e": {"Ge": 2.4, "S": -1.35, "Se": -1.01}}, "run_times": ["r²SCAN+rVV10 relaxation, perturbation theory with a field and Allen–Feldman sums in our DFT code, 6 runs (100 atoms): 831 to 1,002 s each on 16 vCPUs (AMD EPYC)."]}